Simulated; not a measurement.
{"formula": "Sr2PdZn3Ga4", "space_group": "P-4m2", "property": "plasma frequency and Fermi velocity", "method": {"name": "r²SCAN", "program": "The DFT code and BoltzTraP2 26.3.1", "known_error": "In our tests on 28 metals, its plasma frequencies missed the measured ones by 13% in the median and were mostly too high, most of all in the magnets Fe and FeSn, at 1.7 and 2.6 times the measured."}, "notes": ["BoltzTraP2 interpolated the bands from 1650 irreducible k-points. The sums over the Fermi surface are at 300 K, without spin–orbit coupling. The plasma frequency is Drude's, unscreened. All electrons are taken to have one mean free path λ, which isn't calculated. Correlations that make electrons heavier are left out."], "structure": {"cell": {"a": 4.367, "c": 10.578}, "sites": [["Sr", "2g", 0, 0.5, 0.247], ["Pd", "1a", 0, 0, 0], ["Zn", "1b", 0.5, 0.5, 0], ["Zn", "2g", 0, 0.5, 0.6345], ["Ga", "1c", 0.5, 0.5, 0.5], ["Ga", "1d", 0, 0, 0.5], ["Ga", "2g", 0, 0.5, 0.8778]], "relaxed_in": "r²SCAN", "starting_structure": "a calculated one from the Alexandria database"}, "values": {"plasma_frequency_eV": 5.4, "rms_fermi_velocity_1e5_m_per_s": 7.1, "resistivity_times_mean_free_path_1e-16_ohm_m2": 12.9, "lowest_plasma_frequency_eV": 3.95, "highest_plasma_frequency_eV": 6.0, "resistivity_times_mean_free_path_along_best_axis_1e-16_ohm_m2": 10.2, "resistivity_times_mean_free_path_along_worst_axis_1e-16_ohm_m2": 26.6}, "ground_state": {"method": "r²SCAN", "program": "dft", "energy_above_hull_meV_per_atom": 41, "magnetic_order": "none"}, "notes_on_the_results": {"notes": ["The plasma frequency is 6.00 eV in the ab plane and 3.95 along c, with a root mean square of 5.40. On their own k-mesh, these sums have 0.45 states per eV and atom at the Fermi level.", "The resistivity times λ is 10.2 × 10⁻¹⁶ Ω m² in the ab plane and 26.6 along c, with a harmonic mean of 12.9."]}, "run_times": {"this_property": ["r²SCAN single point with band energies (10 atoms, 256 k-points, bands at 50 k-points): 18 s on 4 vCPUs (AMD EPYC).", "r²SCAN single point with band energies, 8 runs (10 atoms, 256 k-points): from 13 s (bands at 105 k-points) to 61 s (bands at 1,650 k-points) on 16 vCPUs (Intel Xeon), summing to 5.4 min.", "BoltzTraP2, band interpolation and Boltzmann transport, 5 runs (10 atoms, 6 bands): from 7 s (50 irreducible k-points) to 22 s (1,650 irreducible k-points) on 4 vCPUs (Intel Xeon), summing to 57 s.", "Together these used 91 vCPU-minutes."]}}